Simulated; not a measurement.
{"formula": "MgIrNbO6", "space_group": "P4_2nm", "property": "band gap", "method": {"name": "HSE06, without phonons or spin–orbit coupling", "program": "The DFT code (and the DFT code for the ground state's spin–orbit coupling)", "known_error": "In our one test on a magnet of a 4d or 5d metal HSE06's gap was about 2 eV wider than the measured one, and in 44 magnetic insulators of 3d metals it missed by 0.7 eV on average."}, "notes": ["Whether the gap is direct is judged in the zone of the magnetic cell, which is twice as large as the crystal's primitive cell and folds its bands.", "Spin–orbit coupling, which is left out, may change this gap.", "An atomic sphere holds only a third to three quarters of a 4d or 5d ion's spin.", "The remaining notes are on the crystal's structure and ground state.", "The magnetic orders were compared without spin–orbit coupling, which is strong on Ir, and can change which is lowest.", "r²SCAN can choose the wrong magnetic order, or give one to a crystal that really has none."], "caution": "Some of these results are doubtful; see the notes after them.", "values": {"band_gap_eV": 1.57, "gap_type": "direct", "least_direct_gap_eV": 1.57, "band_gap_with_spin_orbit_eV": null, "sizes_of_the_largest_moments_within_atomic_spheres_μB": {"Ir": 0.86, "O": 0.15}}, "structure": {"cell": {"a": 4.646, "c": 9.26}, "sites": [["Mg", "2a", 0, 0, 0], ["Ir", "2a", 0, 0, 0.3314], ["Nb", "2a", 0, 0, 0.6641], ["O", "4c", 0.1899, 0.1899, 0.4991], ["O", "4c", 0.1993, 0.1993, 0.1736], ["O", "4c", 0.2085, 0.2085, 0.8244]], "relaxed_in": "r²SCAN", "starting_structure": "a calculated one from the Alexandria database"}, "ground_state": {"method": "r²SCAN", "program": "The DFT code, and the DFT code for spin–orbit coupling, in r²SCAN's locally collinear form", "energy_above_hull_meV_per_atom": 86, "band_gap_eV": 0.37, "band_gap_with_spin_orbit_eV": 0.39, "magnetic_order": "antiferromagnetic"}, "notes_on_the_results": {"notes": ["HSE06 can hold up moments and open a false gap in a compound of a 4d or 5d metal that is really a metal, as many ruthenates and molybdates are.", "HSE06 with spin–orbit coupling isn't set up here for magnets. The change that the coupling makes in r²SCAN would leave a gap of 1.57 eV, but what it does to this partly filled shell there needn't hold in HSE06.", "The remaining notes are on the crystal's structure and ground state.", "By the formula's charges, its Ir has four 5d electrons, and in an octahedron spin–orbit coupling usually leaves such an ion with no moment (J = 0). So the real crystal may well have no moments on Ir, and no order of them. In our tests K₂OsBr₆ and Ba₂YIrO₆ kept their moments even with the coupling, though both are really non-magnetic (Warzanowski et al., doi:10.1103/PhysRevB.108.125120, 2023; and Hammerath et al., arXiv:1707.06027, 2017).", "The two runs' gaps are 0.39 eV with the coupling and 0.39 eV without it. The gap with the coupling is given as it stands, so its difference from the ground state's own gap includes the change of PAW data.", "With spin–orbit coupling, Ir's spin density can point many ways within each atom, and r²SCAN has no unique form for that. The run with it takes the locally collinear form, which follows the spin's direction at each point. The gap and Ir's spin can depend strongly on that choice, and on the code. The projected form, which is the DFT code's default and takes only the spin along one axis, tends to give narrower gaps, and the multicollinear form wider ones. None is known to be the most accurate."]}, "run_times": {"this_property": ["HSE06 single point with band energies (36 atoms, 32 k-points, bands at 5 k-points, spin-polarised): 84 s on 32 vCPUs (AMD EPYC)."]}}